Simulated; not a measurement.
{"formula": "Ta4N5", "space_group": "I4/m", "property": "Bader charges", "method": {"name": "r²SCAN, with Bader's analysis of the density", "program": "our DFT code", "known_error": "In our tests on over 100 crystals, our DFT code's and VASP's mean charges of an element differed by 0.01 e in the median, and by about 0.3 e at most, in perchlorates, where our DFT code's match a calculation with all the electrons."}, "notes": ["Sites are numbered by element in the order of the structure's list, and are given only where an element's atoms differ by 0.05 e or more.", "A Bader charge is not an oxidation state: in a salt it's usually smaller, and in an alloy it also counts how the atoms share the space.", "Our own script averages the atoms' charges, and gives any maximum of the density on a bond between two like atoms of a non-metal or metalloid to those atoms.", "Electrons between the atoms, as in an electride, count as an atom's unless the density has a maximum there.", "The values leave out spin–orbit coupling."], "structure": {"cell": {"a": 6.866, "c": 4.264}, "sites": [["Ta", "8h", 0.1055, 0.2829, 0], ["N", "2a", 0, 0, 0], ["N", "8h", 0.1915, 0.5918, 0]], "relaxed_in": "r²SCAN", "starting_structure": "a calculated one from the Materials Project"}, "values": {"mean_charges_e": {"Ta": 2.2, "N": -1.76}, "charges_of_unlike_sites_e": {"N1": -1.69, "N2": -1.77}, "mean_basin_volumes_Å3": {"Ta": 10.4, "N": 11.7}}, "ground_state": {"method": "r²SCAN", "program": "our DFT code", "energy_above_hull_meV_per_atom": 52, "magnetic_order": "none"}, "run_times": {"this_property": ["Our DFT code, r²SCAN single point with Bader charges (9 atoms, 864 k-points): 13 s on 4 vCPUs (AMD EPYC)."]}}